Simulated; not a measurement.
{"formula": "Ce(CN2)Br", "space_group": "P2_1/m", "property": "effective masses", "method": {"name": "r²SCAN without spin–orbit coupling or phonons, as the bare bands' conductivity masses, averaged over each edge's carriers at 300 K", "program": "The DFT code and BoltzTraP2 26.3.1"}, "notes": ["A carrier's mass is the harmonic mean over directions.", "The distance to the next band is the least at one k-point, among the states within 0.1 eV of the edge.", "The masses are averaged over magnetic domains.", "The moments are held in their order, which a real crystal may have lost at 300 K. Another order, even of nearly the same energy, can halve or double a heavy mass.", "Values are capped at 50 mₑ. A heavier mass is only rough, and the interpolation's noise can make it far too light.", "The remaining notes are on the crystal's structure and ground state.", "r²SCAN leaves the 4f electron of trivalent Ce at the Fermi level, which can make an insulator a metal. A partly filled 4f shell has several states in r²SCAN, and a calculation can end in one that is up to 0.1 eV per atom above the lowest.", "r²SCAN can choose the wrong magnetic order, or give one to a crystal that really has none."], "caution": "Some of these results are doubtful; see the notes after them.", "structure": {"cell": {"a": 5.377, "b": 4.032, "c": 7.785, "beta": 99.66}, "sites": [["Ce", "2e", 0.172, 0.25, 0.2242], ["C", "2e", 0.3502, 0.25, 0.8633], ["N", "2e", 0.1267, 0.25, 0.8851], ["N", "2e", 0.5701, 0.25, 0.8461], ["Br", "2e", 0.7405, 0.25, 0.4532]], "relaxed_in": "r²SCAN", "starting_structure": "a calculated one from the Open Quantum Materials Database"}, "values": {"electron_mass_mₑ": "over 50", "electron_masses_by_direction_mₑ": {"at 16° from a": 48, "at 16° from the normal to the ab plane": "over 50", "along b": "over 50"}, "electron_density_of_states_mass_mₑ": 40, "effective_density_of_conduction_states_at_300_K_per_cm3": 6.3e+21, "distance_to_the_next_conduction_band_of_its_spin_eV": 0.0, "hole_mass_mₑ": "over 50", "hole_masses_by_direction_mₑ": {"at 2° from a": "over 50", "along b": "over 50", "at 2° from the normal to the ab plane": "over 50"}, "hole_density_of_states_mass_mₑ": 40, "effective_density_of_valence_states_at_300_K_per_cm3": 6.3e+21, "distance_to_the_next_valence_band_of_its_spin_eV": 0.0}, "ground_state": {"method": "r²SCAN", "program": "dft", "energy_above_hull_meV_per_atom": 0, "magnetic_order": "antiferromagnetic", "kind_of_order_is_decided_in_this_method": false}, "notes_on_the_results": {"notes": ["Electrons: 47.6 mₑ at 16° from a, 120 at 16° from the normal to the ab plane and 290 along b, with a harmonic mean of 92. Their density-of-states mass, with all bands and valleys, is 40.0 mₑ. At the edge's own wavevector, the next band of its spin lies 0.03 eV higher. Among the states within 0.1 eV of the edge, that vertical distance falls to zero.", "Holes: 180 mₑ at 2° from a, 740 along b and 2700 at 2° from the normal to the ab plane, with a harmonic mean of 410. Their density-of-states mass, with all bands and valleys, is 39.8 mₑ. At the edge's own wavevector, the next band of its spin lies 0.02 eV lower. Among the states within 0.1 eV of the edge, that vertical distance falls to zero.", "HSE06 puts a band edge in another valley, so the masses may differ from these.", "The gap of these bands, 1.01 eV, is well under HSE06's, 4.19, so their edges may be other states than the real ones, or have other shapes.", "The conduction band may be cerium's 4f, which r²SCAN misplaces.", "The magnetic cell is twice as large as the crystal's primitive cell. That folds the bands, so the next band can be the same one, brought from another wavevector.", "The interpolation failed our checks on a uniform k-mesh of 160 points, so these masses are from one of 432, with any finer points near the band edges.", "The remaining notes are on the crystal's structure and ground state.", "The magnetic order is undecided, since the states that were compared may fill their orbitals differently.", "Beside the open 4f shell of trivalent Ce, the gap in r²SCAN usually opens at the 4f levels, and one of this size was typically a third of HSE06's in our tests."], "on_the_method": {"known_error": "We have no test on magnets or on bands as narrow as its electrons' and holes', whose masses depend strongly on the functional, and whose real carriers often hop as small polarons."}}, "run_times": {"this_property": ["r²SCAN single point with band energies, 11 runs (20 atoms, 120 k-points, spin-polarised): from 59 s (bands at 1 k-point) to 2.0 min (bands at 320 k-points) on 16 vCPUs (Intel Xeon), summing to 15 min.", "BoltzTraP2, band interpolation and Boltzmann transport, 2 runs (20 atoms, 16 bands): 6 s (185 irreducible k-points) and 27 s (1,094 irreducible k-points) on 4 vCPUs (AMD EPYC).", "Together these used 4.0 vCPU-hours."]}}